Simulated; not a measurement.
{"formula": "Bi2Te2O5(TeO3)2", "space_group": "P2_1/c", "property": "infrared spectrum", "method": {"name": "r²SCAN, from the harmonic vibrations at Γ and the Born charges", "program": "dft", "known_error": "In our tests of r²SCAN on 200 measured infrared and Raman lines of 41 crystals, half of the frequencies were within 1.6% and nine in ten within 7%, soft ones worst, but no intensity was compared with a measurement."}, "notes": ["By symmetry, the optical modes are 51Ag + 51Bg, seen in Raman spectra alone; and 50Au + 49Bu, seen in infrared spectra alone.", "Only a few kinds of bond are examined in naming a mode's motion, so it may also stretch others.", "The lines are at their harmonic, transverse frequencies. Stability away from Γ wasn't calculated. Intensities are areas, averaged over directions and for a mole of the formula as it's written. A relative one has the largest as 100, and is null where symmetry forbids the line. Brackets give the direction of the field that is absorbed. Only the main shares of the kinetic energy are given.", "The values leave out spin–orbit coupling.", "The remaining notes are on the crystal's structure and ground state.", "Without spin–orbit coupling, the gap in r²SCAN of a compound of Pb, Bi or Po can be far wider than the real one, as it is in PbTe and Bi₂Te₃.", "With spin–orbit coupling a gap in r²SCAN is usually too narrow, so it needn't be nearer the real one than the gap without."], "caution": "The crystal's structure or ground state is in some doubt; see the notes after the results.", "structure": {"cell": {"a": 7.019, "b": 8.015, "c": 19.64, "beta": 105.76}, "sites": [["Bi", "4e", 0.143, 0.1183, 0.0778], ["Bi", "4e", 0.347, 0.6106, 0.915], ["Te", "4e", 0.0351, 0.1643, 0.2542], ["Te", "4e", 0.1827, 0.6431, 0.0722], ["Te", "4e", 0.3395, 0.1197, 0.926], ["Te", "4e", 0.4874, 0.0846, 0.7424], ["O", "4e", 0.0571, 0.6762, 0.9702], ["O", "4e", 0.0637, 0.6466, 0.3444], ["O", "4e", 0.0991, 0.0717, 0.958], ["O", "4e", 0.2062, 0.5226, 0.7666], ["O", "4e", 0.2077, 0.154, 0.7493], ["O", "4e", 0.2439, 0.169, 0.3925], ["O", "4e", 0.321, 0.6544, 0.5836], ["O", "4e", 0.3673, 0.519, 0.0373], ["O", "4e", 0.3856, 0.6033, 0.1885], ["O", "4e", 0.4616, 0.1724, 0.0218], ["O", "4e", 0.4765, 0.224, 0.6649]], "relaxed_in": "r²SCAN", "starting_structure": "a measured one from the Crystallography Open Database"}, "values": {"infrared_active_lines": 99, "strongest_line_cm-1": 569, "its_intensity_km_per_mol": 1969, "total_intensity_km_per_mol": 16871, "highest_polar_longitudinal_frequency_cm-1": 771, "lines": [{"frequency_cm-1": 21, "symmetry": "Au (∥ b)", "relative_intensity": 0, "raman_active": false, "kinetic_energy": "Bi 54%, Te 30%, O 16%"}, {"frequency_cm-1": 24, "symmetry": "Bu (⊥ b)", "relative_intensity": 0, "raman_active": false, "kinetic_energy": "Bi 56%, Te 32%"}, {"frequency_cm-1": 34, "symmetry": "Au (∥ b)", "relative_intensity": 1, "raman_active": false, "kinetic_energy": "Bi 39%, Te 37%, O 24%"}, {"frequency_cm-1": 38, "symmetry": "Bg", "relative_intensity": null, "raman_active": true, "kinetic_energy": "Te 54%, Bi 30%, O 16%"}, {"frequency_cm-1": 39, "symmetry": "Ag", "relative_intensity": null, "raman_active": true, "kinetic_energy": "Te 69%, O 23%"}, {"frequency_cm-1": 45, "symmetry": "Ag", "relative_intensity": null, "raman_active": true, "kinetic_energy": "Bi 61%, Te 29%"}, {"frequency_cm-1": 46, "symmetry": "Au (∥ b)", "relative_intensity": 0, "raman_active": false, "kinetic_energy": "Te 47%, Bi 38%, O 15%"}, {"frequency_cm-1": 51, "symmetry": "Bg", "relative_intensity": null, "raman_active": true, "kinetic_energy": "Bi 47%, Te 40%"}, {"frequency_cm-1": 51, "symmetry": "Bu (⊥ b)", "relative_intensity": 3, "raman_active": false, "kinetic_energy": "Bi 54%, Te 37%"}, {"frequency_cm-1": 55, "symmetry": "Ag", "relative_intensity": null, "raman_active": true, "kinetic_energy": "Bi 63%, O 24%"}, {"frequency_cm-1": 56, "symmetry": "Bu (⊥ b)", "relative_intensity": 4, "raman_active": false, "kinetic_energy": "Bi 48%, O 29%, Te 23%"}, {"frequency_cm-1": 58, "symmetry": "Au (∥ b)", "relative_intensity": 0, "raman_active": false, "kinetic_energy": "Bi 48%, Te 40%"}, {"frequency_cm-1": 61, "symmetry": "Bg", "relative_intensity": null, "raman_active": true, "kinetic_energy": "Bi 54%, Te 30%, O 16%"}, {"frequency_cm-1": 62, "symmetry": "Ag", "relative_intensity": null, "raman_active": true, "kinetic_energy": "Te 52%, Bi 31%, O 18%"}, {"frequency_cm-1": 65, "symmetry": "Au (∥ b)", "relative_intensity": 0, "raman_active": false, "kinetic_energy": "Te 40%, O 36%, Bi 24%"}, {"frequency_cm-1": 66, "symmetry": "Ag", "relative_intensity": null, "raman_active": true, "kinetic_energy": "Bi 61%, Te 26%"}, {"frequency_cm-1": 66, "symmetry": "Bg", "relative_intensity": null, "raman_active": true, "kinetic_energy": "Bi 50%, Te 38%"}, {"frequency_cm-1": 66, "symmetry": "Bu (⊥ b)", "relative_intensity": 2, "raman_active": false, "kinetic_energy": "Te 51%, Bi 28%, O 21%"}, {"frequency_cm-1": 68, "symmetry": "Bg", "relative_intensity": null, "raman_active": true, "kinetic_energy": "Bi 64%, Te 26%"}, {"frequency_cm-1": 70, "symmetry": "Ag", "relative_intensity": null, "raman_active": true, "kinetic_energy": "Bi 40%, Te 37%, O 24%"}, {"frequency_cm-1": 70, "symmetry": "Au (∥ b)", "relative_intensity": 0, "raman_active": false, "kinetic_energy": "Te 46%, Bi 39%, O 15%"}, {"frequency_cm-1": 72, "symmetry": "Bu (⊥ b)", "relative_intensity": 1, "raman_active": false, "kinetic_energy": "Bi 58%, Te 31%"}, {"frequency_cm-1": 72, "symmetry": "Au (∥ b)", "relative_intensity": 0, "raman_active": false, "kinetic_energy": "Bi 50%, Te 33%, O 18%"}, {"frequency_cm-1": 73, "symmetry": "Bg", "relative_intensity": null, "raman_active": true, "kinetic_energy": "Te 44%, Bi 42%"}, {"frequency_cm-1": 76, "symmetry": "Ag", "relative_intensity": null, "raman_active": true, "kinetic_energy": "Bi 54%, Te 38%"}, {"frequency_cm-1": 79, "symmetry": "Bg", "relative_intensity": null, "raman_active": true, "kinetic_energy": "O 39%, Te 39%, Bi 22%"}, {"frequency_cm-1": 81, "symmetry": "Bu (⊥ b)", "relative_intensity": 2, "raman_active": false, "kinetic_energy": "Te 47%, Bi 30%, O 23%"}, {"frequency_cm-1": 84, "symmetry": "Au (∥ b)", "relative_intensity": 0, "raman_active": false, "kinetic_energy": "Bi 40%, Te 37%, O 22%"}, {"frequency_cm-1": 85, "symmetry": "Bg", "relative_intensity": null, "raman_active": true, "kinetic_energy": "Bi 60%, Te 31%"}, {"frequency_cm-1": 86, "symmetry": "Ag", "relative_intensity": null, "raman_active": true, "kinetic_energy": "Bi 54%, Te 36%"}, {"frequency_cm-1": 87, "symmetry": "Ag", "relative_intensity": null, "raman_active": true, "kinetic_energy": "Te 56%, O 24%, Bi 19%"}, {"frequency_cm-1": 90, "symmetry": "Bu (⊥ b)", "relative_intensity": 14, "raman_active": false, "kinetic_energy": "Te 44%, O 36%, Bi 20%"}, {"frequency_cm-1": 93, "symmetry": "Bg", "relative_intensity": null, "raman_active": true, "kinetic_energy": "Te 47%, O 29%, Bi 24%"}, {"frequency_cm-1": 95, "symmetry": "Ag", "relative_intensity": null, "raman_active": true, "kinetic_energy": "O 47%, Te 45%"}, {"frequency_cm-1": 95, "symmetry": "Bg", "relative_intensity": null, "raman_active": true, "kinetic_energy": "O 49%, Te 42%"}, {"frequency_cm-1": 96, "symmetry": "Au (∥ b)", "relative_intensity": 0, "raman_active": false, "kinetic_energy": "Te 51%, O 33%, Bi 17%"}, {"frequency_cm-1": 101, "symmetry": "Bu (⊥ b)", "relative_intensity": 6, "raman_active": false, "kinetic_energy": "O 42%, Te 41%, Bi 17%"}, {"frequency_cm-1": 103, "symmetry": "Bu (⊥ b)", "relative_intensity": 2, "raman_active": false, "kinetic_energy": "Te 47%, Bi 31%, O 22%"}, {"frequency_cm-1": 103, "symmetry": "Ag", "relative_intensity": null, "raman_active": true, "kinetic_energy": "O 58%, Te 30%"}, {"frequency_cm-1": 104, "symmetry": "Au (∥ b)", "relative_intensity": 0, "raman_active": false, "kinetic_energy": "Te 48%, O 41%"}, {"frequency_cm-1": 107, "symmetry": "Bu (⊥ b)", "relative_intensity": 2, "raman_active": false, "kinetic_energy": "Te 46%, Bi 28%, O 26%"}, {"frequency_cm-1": 107, "symmetry": "Bg", "relative_intensity": null, "raman_active": true, "kinetic_energy": "Te 52%, O 31%, Bi 17%"}, {"frequency_cm-1": 112, "symmetry": "Au (∥ b)", "relative_intensity": 4, "raman_active": false, "kinetic_energy": "Te 43%, Bi 32%, O 25%"}, {"frequency_cm-1": 117, "symmetry": "Bu (⊥ b)", "relative_intensity": 14, "raman_active": false, "kinetic_energy": "O 38%, Te 34%, Bi 28%"}, {"frequency_cm-1": 117, "symmetry": "Ag", "relative_intensity": null, "raman_active": true, "kinetic_energy": "Te 53%, O 27%, Bi 19%"}, {"frequency_cm-1": 117, "symmetry": "Au (∥ b)", "relative_intensity": 9, "raman_active": false, "kinetic_energy": "Te 46%, O 34%, Bi 21%"}, {"frequency_cm-1": 118, "symmetry": "Bg", "relative_intensity": null, "raman_active": true, "kinetic_energy": "Te 52%, O 28%, Bi 20%"}, {"frequency_cm-1": 122, "symmetry": "Ag", "relative_intensity": null, "raman_active": true, "kinetic_energy": "Te 41%, Bi 31%, O 29%"}, {"frequency_cm-1": 123, "symmetry": "Au (∥ b)", "relative_intensity": 0, "raman_active": false, "kinetic_energy": "Te 59%, O 29%"}, {"frequency_cm-1": 124, "symmetry": "Bg", "relative_intensity": null, "raman_active": true, "kinetic_energy": "O 48%, Bi 33%, Te 19%"}, {"frequency_cm-1": 125, "symmetry": "Bu (⊥ b)", "relative_intensity": 3, "raman_active": false, "kinetic_energy": "O 50%, Te 33%, Bi 18%"}, {"frequency_cm-1": 129, "symmetry": "Au (∥ b)", "relative_intensity": 1, "raman_active": false, "kinetic_energy": "Te 46%, O 37%, Bi 17%"}, {"frequency_cm-1": 130, "symmetry": "Ag", "relative_intensity": null, "raman_active": true, "kinetic_energy": "Te 45%, O 36%, Bi 19%"}, {"frequency_cm-1": 131, "symmetry": "Bu (⊥ b)", "relative_intensity": 7, "raman_active": false, "kinetic_energy": "Te 67%, O 22%"}, {"frequency_cm-1": 133, "symmetry": "Bu (⊥ b)", "relative_intensity": 3, "raman_active": false, "kinetic_energy": "Te 59%, O 32%"}, {"frequency_cm-1": 135, "symmetry": "Ag", "relative_intensity": null, "raman_active": true, "kinetic_energy": "O 60%, Te 25%"}, {"frequency_cm-1": 135, "symmetry": "Au (∥ b)", "relative_intensity": 0, "raman_active": false, "kinetic_energy": "O 55%, Te 33%"}, {"frequency_cm-1": 140, "symmetry": "Au (∥ b)", "relative_intensity": 9, "raman_active": false, "kinetic_energy": "Te 41%, O 40%, Bi 19%"}, {"frequency_cm-1": 140, "symmetry": "Bg", "relative_intensity": null, "raman_active": true, "kinetic_energy": "Te 46%, O 33%, Bi 21%"}, {"frequency_cm-1": 141, "symmetry": "Ag", "relative_intensity": null, "raman_active": true, "kinetic_energy": "Te 56%, O 31%"}, {"frequency_cm-1": 143, "symmetry": "Bg", "relative_intensity": null, "raman_active": true, "kinetic_energy": "Te 66%, O 29%"}, {"frequency_cm-1": 144, "symmetry": "Au (∥ b)", "relative_intensity": 0, "raman_active": false, "kinetic_energy": "Te 53%, O 33%"}, {"frequency_cm-1": 146, "symmetry": "Bu (⊥ b)", "relative_intensity": 0, "raman_active": false, "kinetic_energy": "O 60%, Te 26%"}, {"frequency_cm-1": 148, "symmetry": "Bu (⊥ b)", "relative_intensity": 1, "raman_active": false, "kinetic_energy": "Te 51%, O 32%, Bi 17%"}, {"frequency_cm-1": 149, "symmetry": "Bg", "relative_intensity": null, "raman_active": true, "kinetic_energy": "Te 47%, O 33%, Bi 19%"}, {"frequency_cm-1": 150, "symmetry": "Ag", "relative_intensity": null, "raman_active": true, "kinetic_energy": "Te 68%, O 22%"}, {"frequency_cm-1": 155, "symmetry": "Ag", "relative_intensity": null, "raman_active": true, "kinetic_energy": "Te 64%, O 29%"}, {"frequency_cm-1": 157, "symmetry": "Au (∥ b)", "relative_intensity": 0, "raman_active": false, "kinetic_energy": "Te 49%, O 44%"}, {"frequency_cm-1": 160, "symmetry": "Bg", "relative_intensity": null, "raman_active": true, "kinetic_energy": "O 56%, Te 41%"}, {"frequency_cm-1": 163, "symmetry": "Bg", "relative_intensity": null, "raman_active": true, "kinetic_energy": "Te 62%, O 29%"}, {"frequency_cm-1": 163, "symmetry": "Bu (⊥ b)", "relative_intensity": 1, "raman_active": false, "kinetic_energy": "O 54%, Te 36%"}, {"frequency_cm-1": 168, "symmetry": "Au (∥ b)", "relative_intensity": 0, "raman_active": false, "kinetic_energy": "O 49%, Te 45%"}, {"frequency_cm-1": 170, "symmetry": "Ag", "relative_intensity": null, "raman_active": true, "kinetic_energy": "O 60%, Te 36%"}, {"frequency_cm-1": 174, "symmetry": "Bu (⊥ b)", "relative_intensity": 7, "raman_active": false, "kinetic_energy": "Te 66%, O 27%"}, {"frequency_cm-1": 175, "symmetry": "Bg", "relative_intensity": null, "raman_active": true, "kinetic_energy": "Te 43%, O 38%, Bi 19%"}, {"frequency_cm-1": 176, "symmetry": "Au (∥ b)", "relative_intensity": 0, "raman_active": false, "kinetic_energy": "O 55%, Te 32%"}, {"frequency_cm-1": 176, "symmetry": "Ag", "relative_intensity": null, "raman_active": true, "kinetic_energy": "Te 48%, O 47%"}, {"frequency_cm-1": 180, "symmetry": "Ag", "relative_intensity": null, "raman_active": true, "kinetic_energy": "O 43%, Te 31%, Bi 26%"}, {"frequency_cm-1": 182, "symmetry": "Bg", "relative_intensity": null, "raman_active": true, "kinetic_energy": "Te 49%, O 37%"}, {"frequency_cm-1": 184, "symmetry": "Ag", "relative_intensity": null, "raman_active": true, "kinetic_energy": "Te 47%, O 42%"}, {"frequency_cm-1": 186, "symmetry": "Au (∥ b)", "relative_intensity": 0, "raman_active": false, "kinetic_energy": "O 58%, Te 30%"}, {"frequency_cm-1": 192, "symmetry": "Bg", "relative_intensity": null, "raman_active": true, "kinetic_energy": "O 61%, Te 33%"}, {"frequency_cm-1": 193, "symmetry": "Bu (⊥ b)", "relative_intensity": 4, "raman_active": false, "kinetic_energy": "O 84%"}, {"frequency_cm-1": 198, "symmetry": "Bu (⊥ b)", "relative_intensity": 1, "raman_active": false, "kinetic_energy": "O 68%, Te 29%"}, {"frequency_cm-1": 199, "symmetry": "Au (∥ b)", "relative_intensity": 0, "raman_active": false, "kinetic_energy": "O 68%, Te 26%"}, {"frequency_cm-1": 205, "symmetry": "Bg", "relative_intensity": null, "raman_active": true, "kinetic_energy": "O 83%"}, {"frequency_cm-1": 209, "symmetry": "Au (∥ b)", "relative_intensity": 4, "raman_active": false, "kinetic_energy": "O 82%, Te 16%"}, {"frequency_cm-1": 209, "symmetry": "Ag", "relative_intensity": null, "raman_active": true, "kinetic_energy": "O 69%, Te 28%"}, {"frequency_cm-1": 211, "symmetry": "Bg", "relative_intensity": null, "raman_active": true, "kinetic_energy": "O 70%, Te 27%"}, {"frequency_cm-1": 211, "symmetry": "Bu (⊥ b)", "relative_intensity": 3, "raman_active": false, "kinetic_energy": "O 79%, Te 16%"}, {"frequency_cm-1": 213, "symmetry": "Au (∥ b)", "relative_intensity": 2, "raman_active": false, "kinetic_energy": "O 75%, Te 16%"}, {"frequency_cm-1": 218, "symmetry": "Bu (⊥ b)", "relative_intensity": 9, "raman_active": false, "kinetic_energy": "O 80%"}, {"frequency_cm-1": 218, "symmetry": "Ag", "relative_intensity": null, "raman_active": true, "kinetic_energy": "O 80%, Te 17%"}, {"frequency_cm-1": 220, "symmetry": "Bg", "relative_intensity": null, "raman_active": true, "kinetic_energy": "O 72%, Te 25%"}, {"frequency_cm-1": 221, "symmetry": "Ag", "relative_intensity": null, "raman_active": true, "kinetic_energy": "O 92%"}, {"frequency_cm-1": 224, "symmetry": "Ag", "relative_intensity": null, "raman_active": true, "kinetic_energy": "O 65%, Te 26%"}, {"frequency_cm-1": 228, "symmetry": "Bu (⊥ b)", "relative_intensity": 5, "raman_active": false, "kinetic_energy": "O 78%, Te 18%"}, {"frequency_cm-1": 230, "symmetry": "Au (∥ b)", "relative_intensity": 0, "raman_active": false, "kinetic_energy": "O 80%, Te 18%"}, {"frequency_cm-1": 234, "symmetry": "Bu (⊥ b)", "relative_intensity": 3, "raman_active": false, "kinetic_energy": "O 80%, Te 19%"}, {"frequency_cm-1": 238, "symmetry": "Bg", "relative_intensity": null, "raman_active": true, "kinetic_energy": "O 83%"}, {"frequency_cm-1": 239, "symmetry": "Au (∥ b)", "relative_intensity": 2, "raman_active": false, "kinetic_energy": "O 85%"}, {"frequency_cm-1": 246, "symmetry": "Bg", "relative_intensity": null, "raman_active": true, "kinetic_energy": "O 88%"}, {"frequency_cm-1": 246, "symmetry": "Ag", "relative_intensity": null, "raman_active": true, "kinetic_energy": "O 87%"}, {"frequency_cm-1": 251, "symmetry": "Bu (⊥ b)", "relative_intensity": 59, "raman_active": false, "kinetic_energy": "O 81%, Te 17%"}, {"frequency_cm-1": 253, "symmetry": "Au (∥ b)", "relative_intensity": 12, "raman_active": false, "kinetic_energy": "O 76%, Te 20%"}, {"frequency_cm-1": 260, "symmetry": "Bg", "relative_intensity": null, "raman_active": true, "kinetic_energy": "O 85%"}, {"frequency_cm-1": 265, "symmetry": "Ag", "relative_intensity": null, "raman_active": true, "kinetic_energy": "O 80%, Te 18%"}, {"frequency_cm-1": 265, "symmetry": "Bu (⊥ b)", "relative_intensity": 6, "raman_active": false, "kinetic_energy": "O 89%"}, {"frequency_cm-1": 270, "symmetry": "Bg", "relative_intensity": null, "raman_active": true, "kinetic_energy": "O 81%, Te 17%"}, {"frequency_cm-1": 272, "symmetry": "Au (∥ b)", "relative_intensity": 5, "raman_active": false, "kinetic_energy": "O 93%"}, {"frequency_cm-1": 277, "symmetry": "Bu (⊥ b)", "relative_intensity": 27, "raman_active": false, "kinetic_energy": "O 91%"}, {"frequency_cm-1": 279, "symmetry": "Bg", "relative_intensity": null, "raman_active": true, "kinetic_energy": "O 89%"}, {"frequency_cm-1": 279, "symmetry": "Ag", "relative_intensity": null, "raman_active": true, "kinetic_energy": "O 88%"}, {"frequency_cm-1": 282, "symmetry": "Bu (⊥ b)", "relative_intensity": 13, "raman_active": false, "kinetic_energy": "O 89%"}, {"frequency_cm-1": 283, "symmetry": "Au (∥ b)", "relative_intensity": 0, "raman_active": false, "kinetic_energy": "O 93%"}, {"frequency_cm-1": 287, "symmetry": "Bu (⊥ b)", "relative_intensity": 2, "raman_active": false, "kinetic_energy": "O 92%"}, {"frequency_cm-1": 293, "symmetry": "Ag", "relative_intensity": null, "raman_active": true, "kinetic_energy": "O 94%"}, {"frequency_cm-1": 294, "symmetry": "Bg", "relative_intensity": null, "raman_active": true, "kinetic_energy": "O 92%"}, {"frequency_cm-1": 295, "symmetry": "Ag", "relative_intensity": null, "raman_active": true, "kinetic_energy": "O 90%"}, {"frequency_cm-1": 297, "symmetry": "Bg", "relative_intensity": null, "raman_active": true, "kinetic_energy": "O 90%"}, {"frequency_cm-1": 297, "symmetry": "Au (∥ b)", "relative_intensity": 9, "raman_active": false, "kinetic_energy": "O 92%"}, {"frequency_cm-1": 305, "symmetry": "Bg", "relative_intensity": null, "raman_active": true, "kinetic_energy": "O 89%"}, {"frequency_cm-1": 307, "symmetry": "Au (∥ b)", "relative_intensity": 3, "raman_active": false, "kinetic_energy": "O 94%"}, {"frequency_cm-1": 309, "symmetry": "Bu (⊥ b)", "relative_intensity": 10, "raman_active": false, "kinetic_energy": "O 83%, Te 15%"}, {"frequency_cm-1": 311, "symmetry": "Ag", "relative_intensity": null, "raman_active": true, "kinetic_energy": "O 94%"}, {"frequency_cm-1": 313, "symmetry": "Au (∥ b)", "relative_intensity": 8, "raman_active": false, "kinetic_energy": "O 87%"}, {"frequency_cm-1": 318, "symmetry": "Bu (⊥ b)", "relative_intensity": 3, "raman_active": false, "kinetic_energy": "O 89%"}, {"frequency_cm-1": 321, "symmetry": "Bu (⊥ b)", "relative_intensity": 4, "raman_active": false, "kinetic_energy": "O 83%, Te 17%"}, {"frequency_cm-1": 323, "symmetry": "Bu (⊥ b)", "relative_intensity": 51, "raman_active": false, "kinetic_energy": "O 87%"}, {"frequency_cm-1": 325, "symmetry": "Bg", "relative_intensity": null, "raman_active": true, "kinetic_energy": "O 86%"}, {"frequency_cm-1": 334, "symmetry": "Ag", "relative_intensity": null, "raman_active": true, "kinetic_energy": "O 95%"}, {"frequency_cm-1": 338, "symmetry": "Au (∥ b)", "relative_intensity": 9, "raman_active": false, "kinetic_energy": "O 94%"}, {"frequency_cm-1": 342, "symmetry": "Ag", "relative_intensity": null, "raman_active": true, "kinetic_energy": "O 95%"}, {"frequency_cm-1": 342, "symmetry": "Bu (⊥ b)", "relative_intensity": 1, "raman_active": false, "kinetic_energy": "O 87%"}, {"frequency_cm-1": 343, "symmetry": "Bg", "relative_intensity": null, "raman_active": true, "kinetic_energy": "O 91%"}, {"frequency_cm-1": 356, "symmetry": "Bg", "relative_intensity": null, "raman_active": true, "kinetic_energy": "O 94%"}, {"frequency_cm-1": 358, "symmetry": "Ag", "relative_intensity": null, "raman_active": true, "kinetic_energy": "O 96%"}, {"frequency_cm-1": 358, "symmetry": "Au (∥ b)", "relative_intensity": 0, "raman_active": false, "kinetic_energy": "O 96%"}, {"frequency_cm-1": 361, "symmetry": "Bg", "relative_intensity": null, "raman_active": true, "kinetic_energy": "O 95%"}, {"frequency_cm-1": 364, "symmetry": "Bu (⊥ b)", "relative_intensity": 3, "raman_active": false, "kinetic_energy": "O 93%"}, {"frequency_cm-1": 365, "symmetry": "Au (∥ b)", "relative_intensity": 0, "raman_active": false, "kinetic_energy": "O 93%"}, {"frequency_cm-1": 366, "symmetry": "Ag", "relative_intensity": null, "raman_active": true, "kinetic_energy": "O 96%"}, {"frequency_cm-1": 371, "symmetry": "Bg", "relative_intensity": null, "raman_active": true, "kinetic_energy": "O 91%"}, {"frequency_cm-1": 372, "symmetry": "Au (∥ b)", "relative_intensity": 5, "raman_active": false, "kinetic_energy": "O 91%"}, {"frequency_cm-1": 372, "symmetry": "Bu (⊥ b)", "relative_intensity": 2, "raman_active": false, "kinetic_energy": "O 91%"}, {"frequency_cm-1": 373, "symmetry": "Ag", "relative_intensity": null, "raman_active": true, "kinetic_energy": "O 94%"}, {"frequency_cm-1": 374, "symmetry": "Bg", "relative_intensity": null, "raman_active": true, "kinetic_energy": "O 94%"}, {"frequency_cm-1": 381, "symmetry": "Au (∥ b)", "relative_intensity": 0, "raman_active": false, "kinetic_energy": "O 96%"}, {"frequency_cm-1": 391, "symmetry": "Ag", "relative_intensity": null, "raman_active": true, "kinetic_energy": "O 96%"}, {"frequency_cm-1": 419, "symmetry": "Ag", "relative_intensity": null, "raman_active": true, "kinetic_energy": "O 90%"}, {"frequency_cm-1": 420, "symmetry": "Bg", "relative_intensity": null, "raman_active": true, "kinetic_energy": "O 91%"}, {"frequency_cm-1": 442, "symmetry": "Bu (⊥ b)", "relative_intensity": 24, "raman_active": false, "kinetic_energy": "O 94%"}, {"frequency_cm-1": 448, "symmetry": "Ag", "relative_intensity": null, "raman_active": true, "kinetic_energy": "O 96%"}, {"frequency_cm-1": 448, "symmetry": "Bg", "relative_intensity": null, "raman_active": true, "kinetic_energy": "O 96%"}, {"frequency_cm-1": 456, "symmetry": "Au (∥ b)", "relative_intensity": 7, "raman_active": false, "kinetic_energy": "O 95%"}, {"frequency_cm-1": 460, "symmetry": "Bu (⊥ b)", "relative_intensity": 1, "raman_active": false, "kinetic_energy": "O 92%"}, {"frequency_cm-1": 464, "symmetry": "Au (∥ b)", "relative_intensity": 10, "raman_active": false, "kinetic_energy": "O 91%"}, {"frequency_cm-1": 512, "symmetry": "Au (∥ b)", "relative_intensity": 54, "raman_active": false, "kinetic_energy": "O 95%", "motion": "stretches Te–O"}, {"frequency_cm-1": 513, "symmetry": "Bu (⊥ b)", "relative_intensity": 10, "raman_active": false, "kinetic_energy": "O 95%", "motion": "stretches Te–O"}, {"frequency_cm-1": 535, "symmetry": "Ag", "relative_intensity": null, "raman_active": true, "kinetic_energy": "O 96%", "motion": "stretches Te–O"}, {"frequency_cm-1": 535, "symmetry": "Bg", "relative_intensity": null, "raman_active": true, "kinetic_energy": "O 96%", "motion": "stretches Te–O"}, {"frequency_cm-1": 545, "symmetry": "Au (∥ b)", "relative_intensity": 56, "raman_active": false, "kinetic_energy": "O 88%", "motion": "stretches Te–O"}, {"frequency_cm-1": 546, "symmetry": "Ag", "relative_intensity": null, "raman_active": true, "kinetic_energy": "O 88%", "motion": "stretches Te–O"}, {"frequency_cm-1": 569, "symmetry": "Bu (⊥ b)", "relative_intensity": 100, "raman_active": false, "kinetic_energy": "O 94%", "motion": "stretches Te–O"}, {"frequency_cm-1": 585, "symmetry": "Au (∥ b)", "relative_intensity": 5, "raman_active": false, "kinetic_energy": "O 94%", "motion": "stretches Te–O"}, {"frequency_cm-1": 596, "symmetry": "Ag", "relative_intensity": null, "raman_active": true, "kinetic_energy": "O 96%", "motion": "stretches Te–O"}, {"frequency_cm-1": 599, "symmetry": "Bg", "relative_intensity": null, "raman_active": true, "kinetic_energy": "O 96%", "motion": "stretches Te–O"}, {"frequency_cm-1": 621, "symmetry": "Bu (⊥ b)", "relative_intensity": 27, "raman_active": false, "kinetic_energy": "O 91%", "motion": "stretches Te–O"}, {"frequency_cm-1": 622, "symmetry": "Bg", "relative_intensity": null, "raman_active": true, "kinetic_energy": "O 90%", "motion": "stretches Te–O"}, {"frequency_cm-1": 622, "symmetry": "Ag", "relative_intensity": null, "raman_active": true, "kinetic_energy": "O 89%", "motion": "stretches Te–O"}, {"frequency_cm-1": 623, "symmetry": "Bg", "relative_intensity": null, "raman_active": true, "kinetic_energy": "O 90%", "motion": "stretches Te–O"}, {"frequency_cm-1": 633, "symmetry": "Au (∥ b)", "relative_intensity": 13, "raman_active": false, "kinetic_energy": "O 91%", "motion": "stretches Te–O"}, {"frequency_cm-1": 635, "symmetry": "Ag", "relative_intensity": null, "raman_active": true, "kinetic_energy": "O 91%", "motion": "stretches Te–O"}, {"frequency_cm-1": 639, "symmetry": "Bu (⊥ b)", "relative_intensity": 54, "raman_active": false, "kinetic_energy": "O 91%", "motion": "stretches Te–O"}, {"frequency_cm-1": 641, "symmetry": "Ag", "relative_intensity": null, "raman_active": true, "kinetic_energy": "O 90%", "motion": "stretches Te–O"}, {"frequency_cm-1": 642, "symmetry": "Au (∥ b)", "relative_intensity": 4, "raman_active": false, "kinetic_energy": "O 90%", "motion": "stretches Te–O"}, {"frequency_cm-1": 650, "symmetry": "Bg", "relative_intensity": null, "raman_active": true, "kinetic_energy": "O 89%", "motion": "stretches Te–O"}, {"frequency_cm-1": 652, "symmetry": "Bu (⊥ b)", "relative_intensity": 2, "raman_active": false, "kinetic_energy": "O 91%", "motion": "stretches Te–O"}, {"frequency_cm-1": 657, "symmetry": "Au (∥ b)", "relative_intensity": 6, "raman_active": false, "kinetic_energy": "O 92%", "motion": "stretches Te–O"}, {"frequency_cm-1": 661, "symmetry": "Bu (⊥ b)", "relative_intensity": 2, "raman_active": false, "kinetic_energy": "O 90%", "motion": "stretches Te–O"}, {"frequency_cm-1": 669, "symmetry": "Ag", "relative_intensity": null, "raman_active": true, "kinetic_energy": "O 92%", "motion": "stretches Te–O"}, {"frequency_cm-1": 672, "symmetry": "Bg", "relative_intensity": null, "raman_active": true, "kinetic_energy": "O 90%", "motion": "stretches Te–O"}, {"frequency_cm-1": 677, "symmetry": "Bg", "relative_intensity": null, "raman_active": true, "kinetic_energy": "O 91%", "motion": "stretches Te–O"}, {"frequency_cm-1": 682, "symmetry": "Bu (⊥ b)", "relative_intensity": 12, "raman_active": false, "kinetic_energy": "O 91%", "motion": "stretches Te–O"}, {"frequency_cm-1": 696, "symmetry": "Au (∥ b)", "relative_intensity": 44, "raman_active": false, "kinetic_energy": "O 92%", "motion": "stretches Te–O"}, {"frequency_cm-1": 709, "symmetry": "Bu (⊥ b)", "relative_intensity": 17, "raman_active": false, "kinetic_energy": "O 93%", "motion": "stretches Te–O"}, {"frequency_cm-1": 721, "symmetry": "Au (∥ b)", "relative_intensity": 7, "raman_active": false, "kinetic_energy": "O 93%", "motion": "stretches Te–O"}, {"frequency_cm-1": 723, "symmetry": "Ag", "relative_intensity": null, "raman_active": true, "kinetic_energy": "O 92%", "motion": "stretches Te–O"}, {"frequency_cm-1": 727, "symmetry": "Au (∥ b)", "relative_intensity": 0, "raman_active": false, "kinetic_energy": "O 92%", "motion": "stretches Te–O"}, {"frequency_cm-1": 728, "symmetry": "Bg", "relative_intensity": null, "raman_active": true, "kinetic_energy": "O 93%", "motion": "stretches Te–O"}, {"frequency_cm-1": 729, "symmetry": "Bu (⊥ b)", "relative_intensity": 2, "raman_active": false, "kinetic_energy": "O 93%", "motion": "stretches Te–O"}, {"frequency_cm-1": 731, "symmetry": "Ag", "relative_intensity": null, "raman_active": true, "kinetic_energy": "O 94%", "motion": "stretches Te–O"}, {"frequency_cm-1": 733, "symmetry": "Au (∥ b)", "relative_intensity": 2, "raman_active": false, "kinetic_energy": "O 91%", "motion": "stretches Te–O"}, {"frequency_cm-1": 740, "symmetry": "Bu (⊥ b)", "relative_intensity": 16, "raman_active": false, "kinetic_energy": "O 92%", "motion": "stretches Te–O"}, {"frequency_cm-1": 742, "symmetry": "Bg", "relative_intensity": null, "raman_active": true, "kinetic_energy": "O 93%", "motion": "stretches Te–O"}, {"frequency_cm-1": 743, "symmetry": "Ag", "relative_intensity": null, "raman_active": true, "kinetic_energy": "O 94%", "motion": "stretches Te–O"}, {"frequency_cm-1": 747, "symmetry": "Au (∥ b)", "relative_intensity": 2, "raman_active": false, "kinetic_energy": "O 94%", "motion": "stretches Te–O"}, {"frequency_cm-1": 755, "symmetry": "Bg", "relative_intensity": null, "raman_active": true, "kinetic_energy": "O 93%", "motion": "stretches Te–O"}, {"frequency_cm-1": 758, "symmetry": "Ag", "relative_intensity": null, "raman_active": true, "kinetic_energy": "O 94%", "motion": "stretches Te–O"}, {"frequency_cm-1": 759, "symmetry": "Bu (⊥ b)", "relative_intensity": 6, "raman_active": false, "kinetic_energy": "O 91%", "motion": "stretches Te–O"}, {"frequency_cm-1": 770, "symmetry": "Bg", "relative_intensity": null, "raman_active": true, "kinetic_energy": "O 91%", "motion": "stretches Te–O"}]}, "ground_state": {"method": "r²SCAN", "program": "dft", "energy_above_hull_meV_per_atom": 0, "magnetic_order": "none"}, "notes_on_the_results": {"notes": ["The Born charges, as means over directions and each element's atoms, are 4.75 for Bi, 4.22 for Te and −2.40 for O. A line's dipole needn't follow from the mean Born charges, since their principal values run from 2.40 to 6.11 for Te and from −4.69 to −1.05 for O.", "The remaining notes are on the crystal's structure and ground state.", "The ground state's band edges weren't searched for again with spin–orbit coupling, so its gap with that may be too wide."]}, "run_times": {"this_property": ["r²SCAN DFPT Γ-point phonons, permittivity and Born charges with their ground state (68 atoms, 12 k-points, further k-points of its own for the field's response): 11 min on 16 vCPUs (AMD EPYC).", "r²SCAN DFPT Γ-point phonons with their ground state (68 atoms, 40 k-points): 42 min on 16 vCPUs (AMD EPYC).", "Together these used 14 vCPU-hours."]}}